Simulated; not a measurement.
{"material": "amorphous Ti₃₈Nb₂₉Si₁₇Al₁₆ oxide", "nominal_atomic_percent": {"Al": 5.22, "Nb": 9.46, "O": 67.37, "Si": 5.55, "Ti": 12.4}, "how_its_cells_were_made": "The learned potential PET-MAD-S 1.6 cooled 6 melts of about 100 atoms (starting temperature 3400 to 4000 K) at 75 to 89 K/ps, with its pressure corrected to DFT's, to 45% of their starting temperature, and then to 300 K in a few ps. VASP, in r²SCAN+rVV10 without spin, then relaxed each glass's atoms and volume at 0 K. Springs kept the hot anions from pairing. So fast a quench leaves more disorder than a real glass has, and the composition may really crystallise or unmix.", "cell": "Number 2 of 6. One cell's values scatter about the glass's.", "atoms_in_the_cell": {"Al": 6, "Nb": 10, "O": 70, "Si": 5, "Ti": 13}, "structure": {"method": "A learned potential's quench, last relaxed in r²SCAN+rVV10 by our DFT code.", "cubic_cell_side_angstrom": 10.825, "positions_angstrom": {"Al": [[3.2, 10.44, 3.13], [7.86, 0.44, 8.7], [8.28, 4.94, 1.96], [5.61, 4.31, 3.28], [8.61, 2.16, 3.4], [10.42, 0.85, 9.74]], "Nb": [[2.4, 1.67, 8.49], [6.93, 7.81, 7.92], [1.16, 8.81, 5.3], [2.22, 2.96, 1.33], [4.79, 9.89, 8.72], [3.74, 6.96, 9.62], [10.1, 4.07, 8.4], [7.94, 8.54, 1.99], [1.23, 7.79, 1.81], [10.75, 0.06, 2.15]], "O": [[3.25, 8.79, 2.52], [4.35, 5.53, 3.36], [10.48, 5.67, 9.12], [2.9, 4.84, 5.89], [2.31, 6.45, 2.49], [6.05, 7.98, 2.27], [7.98, 2.61, 4.97], [10.01, 0.47, 0.56], [2.97, 2.02, 5.05], [6.52, 4.64, 1.78], [5.35, 8.01, 9.42], [6.95, 6.09, 8.82], [0.88, 1.7, 2.01], [2.19, 6.09, 8.17], [7.96, 1.26, 10.22], [5.06, 2.73, 3.57], [9.51, 0.59, 3.57], [9.09, 5.6, 5.43], [4.49, 0.13, 4.15], [9.26, 3.86, 3.05], [8.23, 9.21, 6.87], [1.34, 1.12, 7.02], [6.95, 7.06, 6.32], [3.84, 10.21, 10.5], [9.76, 9.13, 2.17], [8.05, 8.53, 4.17], [0.26, 7.65, 6.72], [3.98, 0.7, 8.13], [8.28, 3.99, 8.1], [0.71, 5.43, 4.49], [7.6, 1.48, 7.38], [1.51, 10.65, 3.9], [2.78, 9.52, 5.89], [4.77, 7.77, 4.51], [2.26, 3.74, 3.11], [3.07, 8.75, 8.63], [4.43, 6.7, 7.38], [5.62, 1.15, 0.43], [4.53, 6.49, 0.62], [10.8, 2.48, 9.16], [7.67, 1.99, 1.96], [6.34, 3.82, 9.94], [3.34, 0.83, 1.86], [1.3, 4.03, 0.37], [8.81, 7.74, 8.67], [8.82, 5.1, 0.3], [3.12, 1.91, 10.45], [1.27, 9.66, 1.1], [5.67, 4.23, 7.39], [2.79, 3.37, 8.07], [8.16, 7.78, 0.33], [4.17, 5.13, 9.44], [0.14, 4.39, 6.79], [0.33, 8.71, 9.23], [10.74, 6.92, 0.87], [6.66, 10.0, 8.97], [5.31, 9.1, 7.04], [9.53, 10.67, 8.59], [1.3, 0.31, 9.58], [6.7, 5.1, 4.39], [0.68, 8.17, 3.64], [2.35, 7.66, 10.81], [8.36, 6.53, 2.76], [0.09, 2.57, 4.88], [2.34, 7.15, 5.46], [10.47, 9.92, 5.91], [7.38, 10.27, 1.39], [5.48, 1.85, 5.94], [7.26, 0.2, 5.09], [4.1, 3.71, 1.17]], "Si": [[6.78, 4.5, 8.56], [7.21, 0.98, 0.8], [4.06, 0.81, 0.44], [7.08, 1.63, 5.89], [4.53, 1.66, 4.63]], "Ti": [[9.42, 6.61, 10.44], [7.75, 6.46, 4.62], [10.18, 4.32, 4.71], [4.45, 7.36, 2.6], [4.04, 8.05, 6.03], [1.81, 9.35, 9.99], [9.95, 8.93, 7.8], [5.24, 4.71, 0.33], [3.95, 4.85, 7.45], [8.62, 9.9, 5.15], [2.58, 5.21, 3.97], [1.33, 5.99, 6.65], [1.34, 1.35, 5.2]]}}, "density": {"method": "The volume that VASP's r²SCAN+rVV10 gave after the learned potential's quench.", "known_error": "It was 4% from the measured density (root mean square) in 45 oxide glasses and dense films.", "g_per_cm3": 3.89}, "thermal_conductivity": {"method": "Calculated by the harmonic theory of Allen and Feldman, in r²SCAN+rVV10 without spin, by our plane-wave PAW DFT code. That relaxed the cell's atoms again at its volume, to 0.003 eV/Å, and found its force constants by perturbation theory, at 500 eV and Γ. They were interpolated to 4×4×4 wavevectors, with the long-ranged forces of the Born charges. A mode's diffusivity sums its couplings to the others by the heat flux, and we gave that sum's delta function a Gaussian's standard deviation of 1.2 meV, which is four spacings of the lower half of the modes. The modes have Bose–Einstein statistics, and the structure is frozen at every temperature. Anharmonicity, the long free paths of sound waves, any electrons' heat and a film's interfaces are left out.", "known_error": "It usually reads low, and it failed its check on films. For about 55 bulk oxide glasses at room temperature, it gave a median 0.8 of the measured value, and 0.65 to 1.1 for eight in ten. About a quarter of those were measured as diffusivities, which we multiplied by our own heat capacities. For 19 oxide and nitride films the median was 0.8 too, but that range was 0.5 to 1.6, and it predicted the changes between one laboratory's films no better than assuming none. In–Zn and In–Ga–Zn oxides read 0.45 to 0.75, and no oxide of Hf or Zr could be checked. Other temperatures are nearly unchecked, and the cold values can be much lower still, as Si₃N₄'s was at 100 K.", "cautions": ["Some of these results are doubtful; see the notes after them."], "at_300_k_w_per_m_k": 1.02, "along_x_y_and_z_at_300_k_w_per_m_k": [1.13, 0.946, 0.978], "by_temperature_w_per_m_k": {"100 K": 0.485, "150 K": 0.691, "200 K": 0.836, "250 K": 0.941, "300 K": 1.02, "400 K": 1.12, "500 K": 1.18, "600 K": 1.21}, "notes_on_the_results": {"cautions": ["In this cell, some interpolated modes away from Γ are imaginary, and are left out."]}}, "dielectric_response": {"method": "Perturbation theory in r²SCAN+rVV10 by our DFT code, on a shifted 2×2×2 mesh, with the ions' part from the harmonic modes at Γ. One soft mode can dominate that part in a cell.", "known_error": "These weren't themselves checked against measurements. In 356 oxide cells both constants were a median 2% above those of a method in VASP, whose static constant erred by about 25% against measured oxides. That one was 1.6 to 1.8 times too high for five of nine films with much La or Zr, and only 0.4 to 0.6 of the four highest measured constants, those of Nb₂O₅, SrTa₂O₆, LaLuO₃ and a bismuth borate.", "electronic_dielectric_constant": 4.34, "static_dielectric_constant": 19.6, "mean_born_charges_e": {"Al": 3.15, "Nb": 6.0, "O": -2.31, "Si": 3.82, "Ti": 4.9}}, "run_times": ["r²SCAN+rVV10 relaxation, perturbation theory with a field and Allen–Feldman sums in our DFT code (104 atoms): 610 s on 16 vCPUs (AMD EPYC)."]}